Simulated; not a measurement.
{"formula": "Ba2YGaS5", "space_group": "P-1", "property": "electronic permittivity and Born charges", "method": {"name": "HSE06 perturbation theory, with the ions held, on the structure from r²SCAN+rVV10", "program": "dft", "known_error": "In our tests of HSE06 on 19 crystals without moments, the electronic permittivity was typically 2% from the measured one, and at worst 35% too low."}, "notes": ["The indices and the reflectance, at normal incidence, hold well below the gap and above the vibrations, and the polarisability is by Clausius and Mossotti's relation. A single permittivity is a mean over directions, and the single index and the reflectance follow from the mean electronic permittivity. The principal indices are listed lowest first, and the birefringence is their spread.", "Tensors have x along a and y in the plane of a and b, and a Born tensor is that of the atom at its site's listed position, with a row for each direction of the field. An element's sites are numbered in the structure's order.", "The structure's stability wasn't tested in HSE06.", "The remaining notes are on the crystal's structure and ground state.", "The gap in r²SCAN+rVV10 is typically 20 to 30% too narrow, by our tests."], "caution": "Some of these results are doubtful; see the notes after them.", "values": {"electronic_permittivity": 4.82, "refractive_index": 2.19, "principal_refractive_indices": [2.171, 2.19, 2.223], "birefringence": 0.052, "reflectance_below_the_gap": 0.14, "electronic_polarisability_Å3_per_formula_unit": 31.4, "electronic_permittivity_tensor": [[4.73, -0.06, 0], [-0.06, 4.92, -0.01], [0, -0.01, 4.8]], "born_charges_e": [{"site": "Ba1", "mean": 2.68, "tensor": [[3.03, 0.02, -0.05], [0.12, 2.41, -0.09], [-0.18, -0.21, 2.61]]}, {"site": "Ba2", "mean": 2.82, "tensor": [[2.82, 0.17, -0.26], [0.07, 2.89, 0.04], [-0.31, 0.07, 2.76]]}, {"site": "Y", "mean": 3.43, "tensor": [[2.8, -0.47, -0.03], [-0.46, 4.15, -0.03], [0.1, 0.01, 3.34]]}, {"site": "Ga", "mean": 2.29, "tensor": [[2.2, -0.07, 0.09], [-0.08, 2.39, -0.02], [0.2, 0.05, 2.28]]}, {"site": "S1", "mean": -2.03, "tensor": [[-1.93, 0, 0.14], [0.01, -1.94, 0.06], [0.11, 0.04, -2.22]]}, {"site": "S2", "mean": -2.47, "tensor": [[-2.51, 0.12, -0.3], [0.12, -3.06, -0.15], [-0.33, -0.13, -1.83]]}, {"site": "S3", "mean": -2.31, "tensor": [[-2.18, 0.14, 0.12], [0.13, -2.39, 0.07], [0.06, 0.05, -2.38]]}, {"site": "S4", "mean": -2.21, "tensor": [[-1.85, -0.35, 0.2], [-0.41, -2.48, -0.13], [0.23, -0.04, -2.28]]}, {"site": "S5", "mean": -2.21, "tensor": [[-2.37, 0.44, 0.08], [0.5, -1.98, 0.25], [0.13, 0.16, -2.28]]}]}, "structure": {"cell": {"a": 7.045, "b": 8.379, "c": 9.061, "alpha": 103.61, "beta": 103.15, "gamma": 107.5}, "sites": [["Ba", "2i", 0.1306, 0.4755, 0.2878], ["Ba", "2i", 0.1659, 0.9916, 0.2967], ["Y", "2i", 0.4964, 0.2293, 0.9976], ["Ga", "2i", 0.3047, 0.3712, 0.6876], ["S", "2i", -0.0052, 0.2429, 0.4949], ["S", "2i", 0.209, 0.9119, 0.9469], ["S", "2i", 0.2153, 0.4079, 0.9239], ["S", "2i", 0.4819, 0.6478, 0.6893], ["S", "2i", 0.4876, 0.1892, 0.6866]], "relaxed_in": "r²SCAN+rVV10", "starting_structure": "a guess, made by putting other elements into another crystal's structure, and relaxing or resizing it with learned potentials"}, "ground_state": {"method": "r²SCAN+rVV10", "program": "dft", "energy_above_hull_meV_per_atom": 0, "magnetic_order": "none"}, "notes_on_the_results": {"notes": ["Those differ slightly, which adds to the error of any difference between the runs, and can by itself fail a check.", "The field's k-mesh was a little too coarse. So HSE06's response is corrected by two thirds of the change that r²SCAN shows from that mesh to a converged one, since HSE06's electronic permittivity changed by about that share in our tests. Uncorrected, the mean electronic permittivity is 4.76."]}, "run_times": {"this_property": ["HSE06 single point (18 atoms, 12 k-points): 40 s on 16 vCPUs (Intel Xeon).", "HSE06 DFPT permittivity and Born charges with their ground state (18 atoms, 12 k-points): 13 min on 32 vCPUs (Intel Xeon).", "r²SCAN DFPT permittivity and Born charges with their ground state (18 atoms, 12 k-points): 62 s on 16 vCPUs (Intel Xeon).", "r²SCAN DFPT permittivity and Born charges with their ground state (18 atoms, 36 k-points, further k-points of its own for the field's response): 1.9 min on 16 vCPUs (Intel Xeon).", "Together these used 7.9 vCPU-hours."]}}